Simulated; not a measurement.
{"formula": "Sc2Se2S", "space_group": "C2/m", "property": "point defect", "of": {"defect": "Se vacancy"}, "method": {"name": "HSE06 supercell at one k-point, with the atoms held where r²SCAN left them after a search in PBEsol, and corrected for its size", "program": "VASP 6.6.1, with our DFT code for the band gap and the permittivities, and pydefect 0.10.1 for the correction", "known_error": "Seven anion vacancies' levels were 0.5 eV from measured ones on average."}, "notes": ["Charges from +2 to 0 were calculated, in a supercell of 50 atoms whose images lie 10.5 Å apart. There, at one mean-value k-point, away from Γ, VASP relaxed five defect structures with PBEsol, and then, with r²SCAN, the best at each charge that the defect held. A relaxation stops, often at its first step in the second functional, once it is predicted to gain under 4 meV more in the first or 8 meV in the second, and that gain is counted. One that runs out of steps may have up to 50 meV left. The size correction (after Kumagai and Oba) uses a static permittivity of 21 to 25 by axis.", "A shallow level's depth isn't the hybrid's own, since the model takes its mass and permittivity from the study in r²SCAN."], "caution": "Some of these results are doubtful; see the notes after them.", "structure": {"cell": {"a": 6.524, "b": 11.458, "c": 6.487, "beta": 107.19}, "sites": [["Sc", "2a", 0, 0, 0], ["Sc", "2d", 0, 0.5, 0.5], ["Sc", "4g", 0, 0.3376, 0], ["Se", "8j", 0.2422, 0.164, 0.252], ["S", "4i", 0.2746, 0, 0.7685]], "relaxed_in": "r²SCAN", "starting_structure": "a calculated one, made by putting other elements into a structure from the Materials Project or the Crystallography Open Database and relaxing it with the learned potential PET-OMat"}, "values": {"host_band_gap_eV": 1.53, "stable_charges": [2, 1, 0], "further_charges_may_be_stable": true, "transition_levels": [{"charges": "+2/+1", "above_valence_band_eV": 1.48, "below_conduction_band_eV": 0.05, "kind": "shallow donor"}, {"charges": "+1/0", "above_valence_band_eV": 1.52, "below_conduction_band_eV": 0.01, "kind": "shallow donor"}]}, "ground_state": {"method": "r²SCAN", "program": "our DFT code", "energy_above_hull_meV_per_atom": 8, "magnetic_order": "none"}, "notes_on_the_results": {"notes": ["VASP then ran HSE06 on two of the defect's structures and on the perfect cell, with the atoms held. Those are the states that were stable in r²SCAN or might become so, and the hybrid hasn't tested any other charge. The valence-band top is the perfect cell's highest level, moved by r²SCAN's step from its k-point to the true top, and the gap of 1.5 eV is HSE06's by our DFT code.", "As the Fermi level rises through the gap, the defect's charge goes from +2 to +1, then 0. (+2/+1) is shallow: no deeper state of its electron was found, and a hydrogen-like model with a calculated band mass of 0.46 free-electron masses binds it by roughly 0.049 eV. (+1/0) is shallow: no deeper state of its electron was found, and a hydrogen-like model with a calculated band mass of 0.46 free-electron masses binds it by roughly 0.012 eV. No negative state was found to be stable in the gap.", "Counting from the valence-band top, the study from r²SCAN's energies, in the same gap, has (+2/+1) shallow, about 0.049 eV from the conduction-band bottom by a hydrogen-like model; (+1/0) shallow, about 0.012 eV from the conduction-band bottom by a hydrogen-like model.", "At a charge of +2, its 4 nearest Sc (at first 2.67 to 2.76 Å away) move about 0.3 Å outwards.", "In HSE06 some of the charge is in a band at a charge of +1, so that state is left out.", "No run was made at a negative charge, since the search stops where PBEsol shows no level of the defect's own for more electrons, so such a state isn't ruled out.", "These further numbers aren't settled. A state at a charge of +1 isn't counted, since some of the charge is in a band. If it is counted, then by HSE06's own states, at +2 and +1, (+2/+1) lies 0.10 eV inside the conduction band. The energy of so spread an electron depends on the cell. At its one k-point, the perfect crystal's lowest empty level lies 0.39 eV above the conduction-band bottom, and the electron gains up to 0.11 eV by exchange with itself.", "The remaining notes are on the crystal's structure and ground state.", "At its size, the gap in r²SCAN is typically 20 to 40% too narrow, by our tests, and can be under half the real one."]}, "run_times": {"this_property": ["Our DFT code, r²SCAN single point (10 atoms, 36 k-points): 5 s on 4 vCPUs (AMD EPYC 9R45).", "Our DFT code, HSE06 single point with band energies (10 atoms, 80 k-points, bands at 2 k-points): 2.6 min on 16 vCPUs (Intel Xeon).", "Our DFT code, r²SCAN single point with band energies (10 atoms, 100 k-points, bands at 4 k-points): 13 s on 4 vCPUs (Intel Xeon 6975P-C).", "Our DFT code, r²SCAN DFPT Γ-point phonons, permittivity and Born charges with their ground state (10 atoms, 80 k-points, further k-points of its own for the field's response): 3.5 min on 4 vCPUs (Intel Xeon Gold 6455B).", "pydefect, finite-size charge corrections, 6 runs: 2 to 3 s each on 4 vCPUs (AMD EPYC), summing to 15 s.", "Its runs, timed or not, include those on the perfect crystal, and the semilocal search for the defect's structures."]}}